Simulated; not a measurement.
{"property": "core-level binding energies and their shifts (XPS)", "surface": "Mo(110), with half a layer of O in threefold hollows (2×1)", "species": "HfCp(NMe2)3 ((cyclopentadienyl)tris(dimethylamido)hafnium), adsorbed whole. Its Hf is bonded to 2 O of the surface; 2 of its N are each bonded to 1 Mo of the surface.", "structure_from": "r²SCAN+rVV10 in our DFT code relaxed it, after a search with a learned potential. It's the lowest structure found in which the adsorbate stays whole, but the search also met a lower product of a reaction. In that functional it lies at -2.00 eV from the clean slab and the free adsorbate.", "series": ["Core levels after adsorption of compounds of Hf on Mo(110), with half a layer of O in threefold hollows (2×1), changing the ligands", "Core levels after adsorption of HfCp(NMe2)3 on metals with adsorbed O, changing the metal, with its usual cover of O", "Core levels after adsorption of HfCp(NMe2)3 on the metals, nitrides and oxides that meet in selective deposition, changing the surface"], "slab": "The slab was cut from the bulk crystal, with 4 atomic layers. The lowest 2 are held at the bulk's places. Here its cell has 64 Mo, 8 O, Hf, 11 C, 23 H and 3 N in all, on 1.12 nm², which makes 0.89 of the added species per nm². The pattern of O is borrowed from W(110).", "definition": "A binding energy is the energy that takes one electron out of that atom's core shell, with the other electrons relaxed and the nuclei held, as in the main line of an X-ray photoelectron spectrum (XPS). It counts from the Fermi level. For a shift from a gas, the clean face's work function is added. A shift is this line less the other, so that a positive one is a higher binding energy. Its initial-state part is the change in the depth of the shell's Kohn–Sham level without a hole, and its final-state part is the rest, which is negative where the hole is better screened. Satellites, multiplets and vibrations are left out.", "method": "Plane-wave PAW DFT in VASP 6.6.1, in r²SCAN, RPBE and PBEsol, all on that one structure, with a cutoff of 450 eV, real-space projectors, Gaussian smearing of 0.15 eV, a Γ-centred 3×3 mesh, and the Coulomb kernel cut off across the vacuum. The PAW files are Mo_sv, O, Hf_sv_GW, C, H and N_GW. Each energy is the difference of two self-consistent total energies, with and without the hole (ΔSCF). The hole is spherical and has no spin, and the rest of the core is frozen. The runs have no spin. The electron goes to the Fermi level. Our own classical correction, for a charge and its mirror image with the calculated dipole, takes out the repulsion of the hole's periodic images. Charges are Bader's, from critic2, and count the hole's own. They're only a rough guide to a shift, since a hole makes its atom's basin swell, and the border between two atoms of one element moves easily. So a species' gain of Bader electrons overstates what the hole draws from the slab, most of all where its atom is bonded to the surface. A bond here is a distance within about 0.4 Å of the sum of two covalent radii.", "scale": "The calculation gives only differences, so each functional is made to match one measured line of each element, which no shift depends on: Hf 4f7/2 at 14.2 eV from the Fermi level in hafnium (as given by the X-Ray Data Booklet); N 1s at 405.52 eV in NH3 gas (as given by Jana and Herbert, 2023); C 1s at 290.84 eV in CH4 gas (as given by Wang and Chong, 2025); Mo 3d5/2 at 227.9 eV from the Fermi level in molybdenum (as given by the X-Ray Data Booklet); O 1s at 539.9 eV in H2O gas (as given by Ozaki et al., 2016).", "known_errors": "Our lab check was on faces of metals, clean and with atoms or small molecules. r²SCAN missed 19 measured shifts of the substrate's own top atoms by 0.07 eV on average, or 20% of their mean size (RPBE by 0.06 eV and PBEsol by 0.06 eV), and by 0.1 at most, and had the right sign in 15 of the 15 of 0.2 eV or more. It missed 34 binding energies by 0.20 eV on average, or 0.05% (RPBE by 0.26 eV and PBEsol by 0.27 eV), and by 0.7 at most. In a change of those from one species or surface to another it missed by 0.29 eV, or 23% of the changes' mean size. That met our own marks. It had no case like this one, with such a species on this sort of substrate, so these values' errors may be larger. A transition metal's own line in a compound is less sure: r²SCAN missed 6 measured shifts of Ti, Cr, Fe and Co between gases by 0.45 eV on average, or 18% (HSE06 by 0.30 eV). The scale of Hf is set in a metallic crystal, and carries over to other materials less well. On such scales r²SCAN's binding energies of gases were off from measurements by -0.1 to +0.1 eV for Sn, -1.2 to -0.3 eV for Ti, -1.1 to -0.3 eV for Cr, +0.3 to +0.4 eV for Fe and +0.2 to +0.9 eV for Co (at most 0.3%), and no other element was tested. A distance between such a line and another element's has that error too, and shifts between like compounds should be surer. On the molecules by which we chose the PAW files, r²SCAN's shifts differed on average from those of all-electron PySCF, whose whole core relaxes, by 0.04 eV for Hf (2%; 3 molecules; 0.25 eV in the final-state part alone), 0.04 eV for N (1%; 8 molecules; 0.02 eV in the final-state part alone), 0.05 eV for C (1%; 10 molecules; 0.03 eV in the final-state part alone), 0.17 eV for Mo (3%; 4 molecules; 0.04 eV in the final-state part alone) and 0.03 eV for O (2%; 8 molecules; 0.05 eV in the final-state part alone). In tests on Al, Cu or Ru, a line moved by 0.02 eV on average and 0.07 at most with the holes twice as far apart, at the same coverage (6 holes, in PBEsol); by 0.01 eV on average and 0.02 at most with a finer k-mesh (6 holes, in PBEsol); by 0.04 eV on average and 0.14 at most with a cutoff of 600 eV and exact projectors (6 holes, in r²SCAN). At the top of a tall species the holes' distance moved one by 0.11 eV. No thicker slab of a metal was tested. No shift of a surface species from a free molecule was checked against measurements, and such a one also has the error of the face's vacuum level. The lines are for this coverage, and include the field of the species in the other cells. In three PBEsol tests outside metals, a quarter of the coverage moved a line by 0.14 to 0.37 eV, or 14 to 27% of the species' change to the vacuum level. A line also depends on its structure: bonds 0.02 Å shorter moved one molecule's Hf 4f by 0.22 eV.", "substrate": {"about": "Its own lines are of a hole in a supercell of 64 atoms of the bulk crystal, at the slab's calculated lattice. The scales' crystals have lattices of their own, so even a pure metal's line can differ a little from the one that sets its scale.", "binding_energy_eV": {"Mo 3d5/2": {"r²SCAN": 227.9, "RPBE": 227.9, "PBEsol": 227.9}}, "clean_face's_work_function_eV": {"r²SCAN": 5.09, "RPBE": 4.9, "PBEsol": 5.16}, "work_function_with_the_species_in_r²SCAN_eV": 3.68}, "lines": [{"line": "Hf 4f7/2", "atom": "Hf1", "which_is": "Hf in HfCp(NMe2)3, bonded to 3 N and 5 C, and to 2 O of the surface", "atoms_like_it_with_itself": 1, "bond_lengths_ang": {"N": [2.09, 2.3, 2.33], "C": [2.55, 2.55, 2.57, 2.59, 2.6], "surface O": [2.23, 2.43]}, "height_over_the_clean_face's_outermost_heavy_atom_ang": 2.1, "binding_energy_eV": {"r²SCAN": 16.37, "RPBE": 16.21, "PBEsol": 16.05}, "shifts": [{"from": "free HfCp(NMe2)3's Hf bonded to 3 N and 5 C", "eV": {"r²SCAN": 1.02, "RPBE": 0.88, "PBEsol": 1.04}, "initial-state_part_in_r²SCAN_eV": 2.66, "final-state_part_in_r²SCAN_eV": -1.64}], "in_r²SCAN": {"bader_charge_without_and_with_the_hole_e": [2.38, 2.29], "species'_gain_of_bader_electrons_with_the_hole": 0.7, "correction_for_the_hole's_images_already_included_eV": -0.05}}, {"line": "N 1s", "atom": "N2", "which_is": "N in HfCp(NMe2)3, bonded to 2 C and Hf, and to Mo of the surface", "atoms_like_it_with_itself": 2, "bond_lengths_ang": {"C": [1.48, 1.48], "Hf": [2.3], "surface Mo": [2.32]}, "height_over_the_clean_face's_outermost_heavy_atom_ang": 1.3, "binding_energy_eV": {"r²SCAN": 398.12, "RPBE": 398.16, "PBEsol": 398.31}, "shifts": [{"from": "free HfCp(NMe2)3's N bonded to 2 C and Hf (the mean of 3 such atoms, at 402.88 eV in r²SCAN, which lie from 402.71 to 402.98)", "eV": {"r²SCAN": 0.33, "RPBE": 0.24, "PBEsol": 0.38}, "initial-state_part_in_r²SCAN_eV": 2.44, "final-state_part_in_r²SCAN_eV": -2.11}], "in_r²SCAN": {"bader_charge_without_and_with_the_hole_e": [-1.23, -1.19], "species'_gain_of_bader_electrons_with_the_hole": 0.49, "range_of_the_like_atoms'_initial-state_shifts_from_this_one_eV": [0.0, 0.23], "correction_for_the_hole's_images_already_included_eV": -0.03}}, {"line": "C 1s", "atom": "C3", "which_is": "C in HfCp(NMe2)3, bonded to 3 H and N", "atoms_like_it_with_itself": 1, "bond_lengths_ang": {"H": [1.08, 1.1, 1.1], "N": [1.45]}, "height_over_the_clean_face's_outermost_heavy_atom_ang": 2.6, "doubt": "With a hole in every cell the work function is under 2 eV, so the species probably draws too many electrons. In one such test, putting the holes twice as far apart cut those by 30%, and the line by 0.11 eV.", "binding_energy_eV": {"r²SCAN": 285.11, "RPBE": 285.16, "PBEsol": 285.1}, "shifts": [{"from": "free HfCp(NMe2)3's C bonded to 3 H and N", "eV": {"r²SCAN": -0.55, "RPBE": -0.61, "PBEsol": -0.48}, "initial-state_part_in_r²SCAN_eV": 0.95, "final-state_part_in_r²SCAN_eV": -1.5}], "in_r²SCAN": {"bader_charge_without_and_with_the_hole_e": [0.42, -0.76], "species'_gain_of_bader_electrons_with_the_hole": 0.39, "correction_for_the_hole's_images_already_included_eV": -0.12}}, {"line": "C 1s", "atom": "C4", "which_is": "C in HfCp(NMe2)3, bonded to 3 H and N", "atoms_like_it_with_itself": 5, "bond_lengths_ang": {"H": [1.09, 1.09, 1.09], "N": [1.48]}, "height_over_the_clean_face's_outermost_heavy_atom_ang": 1.8, "binding_energy_eV": {"r²SCAN": 285.17, "RPBE": 285.15, "PBEsol": 285.1}, "shifts": [{"from": "free HfCp(NMe2)3's C bonded to 3 H and N", "eV": {"r²SCAN": -0.49, "RPBE": -0.61, "PBEsol": -0.47}, "initial-state_part_in_r²SCAN_eV": 1.55, "final-state_part_in_r²SCAN_eV": -2.04}], "in_r²SCAN": {"bader_charge_without_and_with_the_hole_e": [0.3, -0.83], "species'_gain_of_bader_electrons_with_the_hole": 0.42, "range_of_the_like_atoms'_initial-state_shifts_from_this_one_eV": [-0.17, 0.12], "correction_for_the_hole's_images_already_included_eV": -0.04}}, {"line": "N 1s", "atom": "N5", "which_is": "N in HfCp(NMe2)3, bonded to 2 C and Hf", "atoms_like_it_with_itself": 1, "bond_lengths_ang": {"C": [1.45, 1.46], "Hf": [2.09]}, "height_over_the_clean_face's_outermost_heavy_atom_ang": 3.1, "doubt": "With a hole in every cell the work function is under 2 eV, so the species probably draws too many electrons. In one such test, putting the holes twice as far apart cut those by 30%, and the line by 0.11 eV.", "binding_energy_eV": {"r²SCAN": 397.81, "RPBE": 397.88, "PBEsol": 398.01}, "shifts": [{"from": "free HfCp(NMe2)3's N bonded to 2 C and Hf (the mean of 3 such atoms, at 402.88 eV in r²SCAN, which lie from 402.71 to 402.98)", "eV": {"r²SCAN": 0.03, "RPBE": -0.05, "PBEsol": 0.09}, "initial-state_part_in_r²SCAN_eV": 1.5, "final-state_part_in_r²SCAN_eV": -1.47}], "in_r²SCAN": {"bader_charge_without_and_with_the_hole_e": [-1.26, -1.19], "species'_gain_of_bader_electrons_with_the_hole": 0.46, "correction_for_the_hole's_images_already_included_eV": -0.15}}, {"line": "C 1s", "atom": "C6", "which_is": "C in HfCp(NMe2)3, bonded to H, 2 C and Hf", "atoms_like_it_with_itself": 5, "bond_lengths_ang": {"H": [1.08], "C": [1.41, 1.42], "Hf": [2.55]}, "height_over_the_clean_face's_outermost_heavy_atom_ang": 4.1, "doubt": "With a hole in every cell the work function is under 2 eV, so the species probably draws too many electrons. In one such test, putting the holes twice as far apart cut those by 30%, and the line by 0.11 eV. The hole draws much of an electron from the slab, although it lies over 4 Å above the surface. That state may be weak in a spectrum, whose main line would then lie higher.", "binding_energy_eV": {"r²SCAN": 285.02, "RPBE": 285.01, "PBEsol": 285.06}, "shifts": [{"from": "free HfCp(NMe2)3's C bonded to H, 2 C and Hf", "eV": {"r²SCAN": 0.19, "RPBE": 0.08, "PBEsol": 0.23}, "initial-state_part_in_r²SCAN_eV": 1.48, "final-state_part_in_r²SCAN_eV": -1.29}], "in_r²SCAN": {"bader_charge_without_and_with_the_hole_e": [-0.19, -1.31], "species'_gain_of_bader_electrons_with_the_hole": 0.59, "range_of_the_like_atoms'_initial-state_shifts_from_this_one_eV": [-0.09, 0.05], "correction_for_the_hole's_images_already_included_eV": -0.13}}, {"line": "Mo 3d5/2", "atom": "Mo7", "which_is": "surface Mo bonded to O and 10 Mo, and to N of the species", "atoms_like_it_with_itself": 1, "bond_lengths_ang": {"O": [2.18], "Mo": "2.56 to 3.28", "species N": [2.32]}, "height_over_the_clean_face's_outermost_heavy_atom_ang": -0.9, "binding_energy_eV": {"r²SCAN": 228.14, "RPBE": 228.08, "PBEsol": 228.09}, "shifts": [{"from": "the substrate's own line", "eV": {"r²SCAN": 0.25, "RPBE": 0.19, "PBEsol": 0.19}, "initial-state_part_in_r²SCAN_eV": 0.43, "final-state_part_in_r²SCAN_eV": -0.18}], "in_r²SCAN": {"bader_charge_without_and_with_the_hole_e": [0.54, 0.11], "correction_for_the_hole's_images_already_included_eV": 0.0}}, {"line": "O 1s", "atom": "O8", "which_is": "surface O bonded to 3 Mo, and to Hf of the species", "atoms_like_it_with_itself": 2, "bond_lengths_ang": {"Mo": [2.11, 2.12, 2.17], "species Hf": [2.43]}, "height_over_the_clean_face's_outermost_heavy_atom_ang": 0.2, "binding_energy_eV": {"r²SCAN": 530.41, "RPBE": 530.44, "PBEsol": 530.7}, "in_r²SCAN": {"bader_charge_without_and_with_the_hole_e": [-1.19, -0.8], "correction_for_the_hole's_images_already_included_eV": 0.0}}, {"line": "Mo 3d5/2", "atom": "Mo9", "which_is": "surface Mo bonded to 2 O and 10 Mo, and to N of the species", "atoms_like_it_with_itself": 1, "bond_lengths_ang": {"O": [2.07, 2.12], "Mo": "2.52 to 3.23", "species N": [2.45]}, "height_over_the_clean_face's_outermost_heavy_atom_ang": -1.0, "binding_energy_eV": {"r²SCAN": 228.39, "RPBE": 228.34, "PBEsol": 228.35}, "shifts": [{"from": "the substrate's own line", "eV": {"r²SCAN": 0.49, "RPBE": 0.45, "PBEsol": 0.45}, "initial-state_part_in_r²SCAN_eV": 0.53, "final-state_part_in_r²SCAN_eV": -0.04}], "in_r²SCAN": {"bader_charge_without_and_with_the_hole_e": [0.69, 0.23], "correction_for_the_hole's_images_already_included_eV": 0.0}}], "agreement_of_the_functionals": {"shifts_whose_sign_they_agree_on": 6, "shifts_whose_sign_they_disagree_on": 0, "other_shifts_within_0.1_eV_of_zero_in_one_or_more": 2, "their_mean_span": "0.12 eV, or 29% of the shifts' mean size"}, "clean_face's_top_atoms'_binding_energies_in_r²SCAN_eV": ["O bonded to 3 Mo, 0.0 Å deep: 530.12", "Mo bonded to 2 O and 10 Mo, 1.1 Å deep: 228.29", "Mo bonded to O and 10 Mo, 1.2 Å deep: 228.05", "Mo bonded to 14 Mo, 3.4 Å deep: 228.01"], "structure": {"about": "In Å, with z along the outward normal. The atoms with lines are numbered, and the rest of the species and the slab's nearest atoms follow.", "cell_ang": [[10.891, 0.0, 0.0], [-3.63, 10.268, 0.0], [0.0, 0.0, 24.0]], "atoms": ["Hf1 0.00 0.00 0.00", "N2 -2.13 -0.40 -0.76", "C3 0.74 -3.01 0.57", "C4 -3.26 0.45 -0.31", "N5 0.11 -1.79 1.06", "C6 -1.25 0.98 2.00", "Mo7 -1.86 0.09 -3.01", "O8 0.43 -1.46 -1.89", "Mo9 1.10 0.17 -3.07", "C -1.12 2.03 1.05", "C 0.04 0.70 2.50", "C 0.95 1.54 1.85", "C 0.24 2.38 0.96", "H -1.91 2.52 0.50", "H -2.16 0.51 2.31", "H 0.29 -0.04 3.24", "H 2.01 1.55 2.06", "H 0.63 3.14 0.32", "C -2.50 -1.76 -0.32", "H -2.57 -1.80 0.77", "H -3.48 -2.06 -0.70", "H -1.75 -2.50 -0.63", "H -3.34 0.47 0.78", "H -3.16 1.47 -0.67", "H -4.21 0.05 -0.67", "C -0.56 -2.19 2.29", "H 1.35 -2.85 -0.30", "H 1.37 -3.46 1.36", "H -0.01 -3.77 0.29", "H 0.17 -2.44 3.08", "H -1.24 -1.43 2.68", "H -1.15 -3.09 2.12", "C 3.03 -0.59 -0.20", "N 2.13 0.38 -0.86", "C 2.69 1.72 -0.61", "H 2.93 -0.53 0.89", "H 2.78 -1.61 -0.49", "H 4.08 -0.41 -0.45", "H 2.07 2.49 -1.08", "H 3.72 1.79 -0.95", "H 2.72 1.99 0.44", "O -5.79 1.04 -2.12", "O -0.31 1.14 -1.89", "Mo -0.92 -2.33 -3.26", "O 5.88 -1.55 -2.12", "Mo 1.88 -2.43 -3.17", "O 1.41 -4.09 -2.08", "O -6.67 3.66 -2.10", "Mo 2.71 2.83 -3.27", "Mo 3.61 0.19 -3.26", "O -4.05 -4.10 -2.09", "Mo -4.41 0.09 -3.24", "Mo -3.54 -2.47 -3.23", "Mo 0.10 2.68 -3.21", "Mo 1.90 1.44 -5.44", "Mo -2.62 -1.12 -5.44", "Mo 0.07 -1.11 -5.37", "Mo -2.73 2.80 -3.29", "O -1.30 3.63 -2.07", "Mo -0.79 1.43 -5.37", "Mo -5.31 2.68 -3.24", "Mo 2.78 -1.11 -5.45", "Mo -3.51 1.42 -5.45", "Mo 4.48 -2.37 -3.28"]}, "run_times": ["the ground state of a slab in VASP, in PBEsol and then RPBE and then r²SCAN (110 atoms): 2,903 s on 16 vCPUs (Intel Xeon).", "a core hole of a slab in VASP, in PBEsol and then RPBE and then r²SCAN, 9 runs (110 atoms): 3,111 to 5,854 s each on 16 vCPUs (AMD EPYC, Intel Xeon)."]}